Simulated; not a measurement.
{"formula": "ZnAlON", "space_group": "Pmc2_1", "property": "quasiparticle band gap", "method": {"name": "G₀W₀ from r²SCAN with the DFT code's correction for the incomplete basis and the self-energy's off-diagonal terms, without phonons or spin–orbit coupling, but for the values that name the coupling", "program": "The DFT code, with the basis correction and the off-diagonal terms from", "known_error": "In our tests on 8 compounds of Zn, G₀W₀ from r²SCAN with the basis correction and the self-energy's diagonal alone missed 4 measured band gaps by 0.3 eV on average (by 11% in the median) and by 0.6 at worst, and was too wide in 3 and too narrow in 1. It lay from 0.13 eV below to 1.20 eV above the 4 measured optical gaps, which excitons can lower, and differed from them by 18% in the median. Spin–orbit coupling was included in those tests. This record also has the off-diagonal terms, which usually narrow the gaps of Zn's oxides. With them and with spin–orbit coupling, in 3 compounds of Zn, G₀W₀ from r²SCAN missed 3 measured band gaps by 0.2 eV on average (by 9% in the median) and by 0.3 at worst, and was too wide in 2 and too narrow in 1."}, "notes": ["For the gap with spin–orbit coupling, each band edge is moved as the coupling moves it in r²SCAN.", "Excitons absorb light below this gap: by some tens of meV in a covalent semiconductor, by up to several tenths of an eV in an oxide, and by 1 to 4 eV where molecular ions or separate groups, such as NO₂⁻ or VO₄³⁻, hold them.", "Coordinates of k are in the reciprocal axes of the conventional cell."], "structure": {"cell": {"a": 3.146, "b": 5.514, "c": 5.084}, "sites": [["Zn", "2a", 0, 0.1504, 0], ["Al", "2b", 0.5, 0.3352, 0.4872], ["O", "2b", 0.5, 0.3609, 0.8456], ["N", "2a", 0, 0.1899, 0.3849]], "relaxed_in": "r²SCAN", "starting_structure": "a calculated one from the Open Quantum Materials Database"}, "values": {"band_gap_eV": 4.17, "gap_type": "indirect", "valence_top_at": "zone-boundary point k = (0.5, 0.5, 0)", "conduction_bottom_at": "Γ", "least_direct_gap_eV": 4.6, "least_direct_gap_at": "Γ", "numerical_error_eV": 0.25, "quasiparticle_weight_at_valence_top": 0.78, "quasiparticle_weight_at_conduction_bottom": 0.83, "gap_between_the_same_states_in_r²SCAN_eV": 2.48, "gap_between_the_same_states_with_bare_exchange_eV": 11.1, "band_gap_with_spin_orbit_eV": 4.17, "least_direct_gap_with_spin_orbit_eV": 4.59}, "ground_state": {"method": "r²SCAN", "program": "dft", "energy_above_hull_meV_per_atom": 0, "band_gap_eV": 2.48, "magnetic_order": "none"}, "notes_on_the_results": {"notes": ["On 64 k-points, with the screening and the empty bands cut off at 100 eV, G₀W₀'s gap is an unconverged 3.85 eV between the two states that form the edges with the basis correction, but before the bands mix. Extrapolating the mesh, from 32 and 64 points, changes that by 0.00 eV. The DFT code's own correction for the incomplete basis, taken from two further runs on that finer mesh, one without it and one with it and with the program's own choice of bands and screening cutoff, changes it by +0.38 eV. The self-energy's off-diagonal terms, which let the bands mix, are from one more run on that mesh, and change the gap by −0.07 eV. The numerical error is about ±0.25 eV, mostly from the basis. The basis's share of that error isn't measured for this crystal, but is taken as 40% of the correction, and at least 0.25 eV. That of the mixing isn't estimated, and is left out.", "Where r²SCAN mixes Zn's filled 3d levels into the valence top, the off-diagonal terms can undo part of that and raise the top, though no second code has checked by how much.", "The weights Z, the gaps between the same states and any remark on the bands' order are for the states before they mix.", "The compact d levels of Zn converge very slowly with the basis in GW, so where they form a band edge, the gap rests on the DFT code's correction for that basis, and may be off by a few tenths of an eV. Its accuracy isn't established for Zn, where the error may be larger.", "Spin–orbit coupling changes r²SCAN's gap by under 0.02 eV.", "The quasiparticle equation is linearised, but for the off-diagonal terms' effect, which is the difference between its roots with and without them. The weights Z are from the runs without the basis correction.", "The DFT code gives the quasiparticle levels and their correction for the basis, and our own scripts extrapolate them in k-points and interpolate them onto a denser mesh of k-points."]}, "run_times": {"this_property": ["G₀W₀@r²SCAN quasiparticle energies with their ground state, 2 runs (8 atoms, 226 bands, 100 eV screening cutoff): 12 s (32 k-points) and 24 s (64 k-points) on 4 vCPUs (AMD EPYC).", "r²SCAN single point with band energies (8 atoms, 108 k-points, bands at 17 k-points): 6 s on 4 vCPUs (AMD EPYC).", "G₀W₀@r²SCAN quasiparticle energies without the basis correction, with their ground state (8 atoms, 64 k-points, 226 bands, 100 eV screening cutoff): 85 s on 4 vCPUs (Intel Xeon).", "G₀W₀@r²SCAN quasiparticle energies with the basis correction, with their ground state (8 atoms, 64 k-points, 156 bands, 101 eV screening cutoff): 64 s on 4 vCPUs (Intel Xeon).", "G₀W₀@r²SCAN quasiparticle energies with the basis correction and off-diagonal terms, with their ground state (8 atoms, 64 k-points, 156 bands, 101 eV screening cutoff): 78 s on 4 vCPUs (Intel Xeon).", "r²SCAN+SOC single point with band energies (8 atoms, 108 k-points, with a search for the band edges over many further k-points): 7 s on 16 vCPUs (AMD EPYC).", "Together these used 20 vCPU-minutes."]}}